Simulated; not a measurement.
{"formula": "MgMn4O8", "space_group": "P-1", "property": "band gap and magnetic moments under pressure", "method": {"name": "r²SCAN+U (U = 1.7 eV on Mn), from cells of slightly less and more volume with the shape and atoms relaxed, at 0 K", "program": "dft", "known_error": "In our tests of r²SCAN on nine mostly stiff crystals without moments, the gap's dE/d ln V was on average 1.0 eV from the measured one and its dE/dP 7 meV per GPa, though a soft crystal's error per GPa can be many times that, and those tests say nothing of a magnet's slopes."}, "notes": ["The remaining notes are on the crystal's structure and ground state.", "In our tests on oxides, the gap in r²SCAN with a U missed measured ones by 0.5 eV on average, and was about as often too wide as too narrow.", "r²SCAN+U can choose the wrong magnetic order, or give one to a crystal that really has none."], "caution": "Some of these results are doubtful; see the notes after them.", "structure": {"cell": {"a": 5.192, "b": 5.695, "c": 5.841, "alpha": 62.68, "beta": 89.77, "gamma": 72.24}, "sites": [["Mg", "1a", 0, 0, 0], ["Mn", "2i", 0.4594, 0.5152, 0.7424], ["Mn", "2i", 0.4973, 0.0014, 0.7452], ["O", "2i", 0.2804, 0.7692, 0.862], ["O", "2i", 0.2852, 0.2192, 0.9035], ["O", "2i", 0.2946, 0.7578, 0.3354], ["O", "2i", 0.3175, 0.2318, 0.3935]], "relaxed_in": "r²SCAN+U (U = 1.7 eV on Mn)", "starting_structure": "a calculated one from the Materials Project"}, "values": {"gap_slope_with_pressure_meV_per_GPa": -2.5, "gap_slope_with_log_volume_eV": 0.23, "least_direct_gap_slope_with_log_volume_eV": 0.16, "log_moment_slope_with_log_volume": 0.19, "hydrostatic_bulk_modulus_GPa": 94.7}, "ground_state": {"method": "r²SCAN+U", "program": "dft", "energy_above_hull_meV_per_atom": 53, "band_gap_eV": 1.29, "magnetic_order": "antiferromagnetic"}, "notes_on_the_results": {"notes": ["With 2% less and more volume (steps of 0.02 in ln V), and the shape and atoms relaxed, in the same magnetic order, the pressure changes by +1.97 and −1.82 GPa, which is a bulk modulus of 94.7 GPa. Each 1% of volume changes a by 0.62%, b by 0.13% and c by 0.18%, and the angles too.", "The r²SCAN+U gap changes by −5 meV when squeezed and by +5 meV when stretched, so dE/d ln V is 0.23 eV and dE/dP is −2.5 meV per GPa.", "The least direct gap changes by −3 meV when squeezed and by +3 meV when stretched, so its dE/d ln V is 0.16 eV and its dE/dP is −1.7 meV per GPa.", "The integral of the spin density's size, which is 1.13 μB per atom, changes by −0.38% when squeezed and by +0.38% when stretched, so d ln m/d ln V is 0.19.", "A slope of under 1 eV in the volume is within the method's error, so even its sign is unsure."]}, "run_times": {"this_property": ["r²SCAN+U relaxation in a fixed cell, 11 runs (13 atoms, 294 k-points, spin-polarised): from 23 s (2 steps) to 3.0 min (5 steps) on 16 vCPUs, summing to 18 min.", "r²SCAN+U single point with band energies, 3 runs (13 atoms, 294 k-points, spin-polarised): from 17 s (bands at 127 k-points) to 54 s (bands at 107 k-points) on 16 vCPUs, summing to 90 s.", "Together these used 5.3 vCPU-hours."]}}